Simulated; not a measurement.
{"formula": "Ti2Fe2IrPdAl2", "space_group": "P-4m2", "property": "orbital make-up of the electronic states", "method": {"name": "r²SCAN, with Löwdin's projections of the states", "program": "our DFT code", "known_error": "In our tests on 61 crystals, our DFT code and VASP agreed within 0.05 eV on a centre and 1 point on a share nine times in ten, but another choice of orbitals often changes a share by 10 to 60% of itself, and typically moves a centre by 0.1 eV, or by 0.3 for an early metal's d and 0.7 for a metal's p."}, "notes": ["Our DFT code projects the states on free atoms' orbitals, made orthogonal by Löwdin's method, and our own script averages over energy, so counts and shares are approximate.", "A shell's centre is the mean energy of the middle 80% of its filled states, over all its element's atoms, and its marks are the means around their 10% and 90% points. Its count includes its share of the bonds, so a formally empty shell has one too.", "Energies are from the Fermi level, and states are counted down to −12 eV, or −17 for Ti 3d and Al 3p. A shell may have gaps between its marks, so its centre is a mean and needn't be a level. Weight in a distant band can pull a mark far out, and the centre too.", "Densities of states are of both spins, and are converged to about 5%, except beside narrow peaks and in dips. Those at the Fermi level are averaged over about 0.1 eV, so beside a steep edge they take in its tail.", "The rest of the states lies in shells that aren't named, such as most elements' outer s, or in no orbital, as between the atoms. Most metals' empty p shells aren't projected on, so their neighbours' counts and shares take in part of that weight.", "These states are calculated without spin–orbit coupling, which would split Ir 5d.", "The remaining notes are on the crystal's structure and ground state.", "r²SCAN puts the magnetic metals Cr, Fe and Co too low in energy beside many of their compounds, so one that has been made can seem unstable, most of all where that element is among its competing phases.", "r²SCAN can give a metal moments that are too large, or that the real one lacks, and can choose the wrong order."], "caution": "The crystal's structure or ground state is in some doubt; see the notes after the results.", "values": {"filled_shells": {"Ti 3d": {"electrons_per_atom": 2.8, "centre_eV": -2.49, "lower_mark_eV": -5.4, "upper_mark_eV": -0.7}, "Fe 3d": {"electrons_per_atom": 7.0, "centre_eV": -1.55, "lower_mark_eV": -3.5, "upper_mark_eV": -0.6}, "Ir 5d": {"electrons_per_atom": 8.0, "centre_eV": -3.8, "lower_mark_eV": -5.4, "upper_mark_eV": -1.8}, "Pd 4d": {"electrons_per_atom": 9.2, "centre_eV": -4.49, "lower_mark_eV": -5.6, "upper_mark_eV": -2.8}, "Al 3p": {"electrons_per_atom": 2.5, "centre_eV": -3.58, "lower_mark_eV": -6.2, "upper_mark_eV": -1.0}}, "states_at_the_fermi_level_per_eV_per_atom": 0.34, "mean_states_per_eV_per_atom_in_ranges_from_the_fermi_level": {"−1.5 to 0 eV": 0.96, "−0.3 to 0 eV": 0.29, "0 to 0.3 eV": 0.38, "0 to 1.5 eV": 0.54}, "shares_at_the_fermi_level_percent": {"Fe 3d": 44, "Ti 3d": 22, "Al 3p": 11, "Ir 5d": 9, "Pd 4d": 5, "the rest": 9}, "states_at_the_fermi_level_per_eV_per_atom_of_its_element": {"Ti 3d": 0.3, "Fe 3d": 0.59, "Ir 5d": 0.25, "Pd 4d": 0.14, "Al 3p": 0.15}}, "structure": {"cell": {"a": 4.239, "c": 6.007}, "sites": [["Ti", "2g", 0, 0.5, 0.2453], ["Fe", "1a", 0, 0, 0], ["Fe", "1c", 0.5, 0.5, 0.5], ["Ir", "1b", 0.5, 0.5, 0], ["Pd", "1d", 0, 0, 0.5], ["Al", "2g", 0, 0.5, 0.7497]], "relaxed_in": "r²SCAN", "starting_structure": "a calculated one from the Open Quantum Materials Database"}, "ground_state": {"method": "r²SCAN", "program": "our DFT code", "energy_above_hull_meV_per_atom": 46, "magnetic_order": "antiferromagnetic"}, "notes_on_the_results": {"notes": ["Within 1.5 eV of the Fermi level the density of states, per eV and atom and averaged over about 0.1 eV, is highest (1.40) at −1.10 eV. It stays above half of that from −2.58 to −0.43 eV, which reaches beyond those 1.5 eV. Within 1.5 eV of the Fermi level it is lowest (0.29) at −0.15 eV.", "The remaining notes are on the crystal's structure and ground state.", "In its magnetic order, a distortion strains the crystal by up to 0.2%, which is averaged out in the structure that is given."]}, "run_times": {"this_property": ["Our DFT code, r²SCAN single point with density of states, 2 runs (16 atoms, 11×11×11 k-mesh for the density of states, spin-polarised): 3.9 min (6×6×6 k-mesh) and 6.5 min (9×9×9 k-mesh) on 16 vCPUs (AMD EPYC)."]}}